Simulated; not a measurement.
{"formula": "IrIBr6", "space_group": "C2/m", "property": "relaxed structure and formation energy", "method": {"name": "r²SCAN+rVV10", "program": "our DFT code", "known_error": "On crystals of molecules or chains in our tests, it missed measured formation enthalpies by 0.07 eV per atom and volumes by 3% on average. Its competing phases and elements may have used any of our builds. Put on one zero, their energies agreed within 0.13 meV per atom in nine of ten, but about one magnetic run in fifty ended in another state."}, "notes": ["A learned potential took the relaxation's first steps, and DFT finished it. No distortion of lower symmetry was looked for, except any that an order of spins or orbitals brings, so the crystal may be unstable against one.", "The values with spin–orbit coupling rest on a further run, with no atom moved. All the others leave it out. In our tests on six compounds, our DFT code and VASP differed by 0.01 eV per atom on average in the coupling's effect on the formation energy.", "The hull is built from a list of measured and predicted phases of these elements, in the same method. Most of those were relaxed by a learned potential and then loosely by DFT, which in a few left the potential's cell as it was.", "In our tests the cohesive energies of 22 transition metals missed by 0.4 eV per atom on average, and a compound carries its elements' errors in proportion.", "The states at the Fermi level are averaged over about 0.1 eV.", "A label such as Br1 counts that element's sites, in the structure's order.", "The formation energy is relative to fcc Ir, solid I₂ and solid Br₂.", "Our list of phases has no other structure of this formula, so none was compared."], "caution": "Some of these results are doubtful; see the notes after them.", "structure": {"cell": {"a": 6.146, "b": 11.037, "c": 8.071, "beta": 88.87}, "sites": [["Ir", "2a", 0, 0, 0], ["I", "2c", 0, 0, 0.5], ["Br", "4i", 0.2679, 0, 0.766], ["Br", "8j", 0.2108, 0.156, 0.1415]], "relaxed_in": "r²SCAN+rVV10", "before_relaxation": {"source": "a calculated one from the Alexandria database", "space_group": "C2/m", "cell": {"a": 6.742, "b": 11.271, "c": 8.259, "beta": 90.64}, "sites": [["Ir", "2a", 0, 0, 0], ["I", "2c", 0, 0, 0.5], ["Br", "4i", 0.239, 0, 0.7705], ["Br", "8j", 0.2007, 0.1543, 0.1374]]}}, "values": {"formation_energy_eV_per_atom": -0.111, "energy_above_hull_meV_per_atom": 105, "cohesive_energy_eV_per_atom": 2.35, "band_gap_eV": 0.0, "states_at_fermi_level_per_eV_per_atom": 0.67, "unenhanced_sommerfeld_coefficient_mJ_per_K2_per_mol_of_atoms": 1.57, "density_g_per_cm3": 4.84, "volume_Å3_per_atom": 34.21, "magnetic_order": "none", "formation_energy_with_spin_orbit_eV_per_atom": -0.126, "band_gap_with_spin_orbit_eV": 0.0, "states_at_fermi_level_with_spin_orbit_per_eV_per_atom": 0.67, "dimensions_of_bonding": 1, "is_polar": false, "nearest_neighbours_Å": {"Ir–Br": 2.45, "I–Br": 2.73}, "neighbours": {"Ir": "6 Br (4 at 2.45 and 2 at 2.48 Å) [IrBr₆ octahedron]", "I": "2 Br at 2.73 Å (180° apart)", "Br1": "1 Ir at 2.48 Å and 1 I at 2.73 Å (Ir–Br–I 101°)", "Br2": "1 Ir at 2.45 Å"}, "lowest_mixture_of_other_formulas": [{"formula": "IBr3", "space_group": "P-1", "share_of_atoms": 0.5, "formation_energy_eV_per_atom": -0.043, "structure_is_by_analogy": true}, {"formula": "IrBr3", "space_group": "Fddd", "share_of_atoms": 0.5, "formation_energy_eV_per_atom": -0.388, "structure_is_by_analogy": true}], "energy_above_that_mixture_meV_per_atom": 105}, "notes_on_the_results": {"notes": ["The strongest bonds, judged by their lengths, form chains, and the shortest contact between those is Br–Br at 3.12 Å.", "Weak moments appear on a coarse mesh of k-points, but not on the finest.", "In our runs, under 1% of the halogen-rich crystals that began from a measured structure were metals without moments. So the real crystal may distort, split its valences or take moments, and have a gap, though HSE06 seldom opened one in such a metal's own structure."]}, "run_times": {"relaxation_and_ground_state": ["The learned potential PET-MAD, first guess at the structure, which DFT may not use (8 atoms): 13 s on 4 vCPUs (Intel Xeon).", "Our DFT code, r²SCAN+rVV10 single point, 6 runs (8 atoms): from 8 s (72 k-points, light settings) to 21 s (80 k-points, spin-polarised, light settings) on 4 vCPUs (Intel Xeon), summing to 1.7 min.", "Our DFT code, r²SCAN+rVV10 single point, 8 runs (spin-polarised, light settings): from 7 s (8 atoms, 108 k-points) to 27 s (16 atoms, 54 k-points) on 16 vCPUs (Intel Xeon), summing to 1.9 min.", "Our DFT code, r²SCAN+rVV10 relaxation, 3 runs (8 atoms, spin-polarised): from 31 s (144 k-points, 9 steps) to 77 s (384 k-points, 5 steps) on 16 vCPUs (Intel Xeon), summing to 2.6 min.", "Our DFT code, r²SCAN+rVV10 single point with band energies (8 atoms, 180 k-points, bands at 243 k-points): 11 s on 16 vCPUs (Intel Xeon).", "Our DFT code, r²SCAN+rVV10 single point with density of states (8 atoms, 81 k-points, 648-point k-mesh for the density of states): 10 s on 16 vCPUs (Intel Xeon).", "Our DFT code, r²SCAN+rVV10+SOC single point with density of states (8 atoms, 81 k-points, 648-point k-mesh for the density of states): 50 s on 16 vCPUs (Intel Xeon).", "Together these used 99 vCPU-minutes."]}}